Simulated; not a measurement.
{"material": "amorphous Sm₀.₆Y₀.₄O₁.₅ on GaN", "family": "amorphous insulators on GaN and silicon carbide", "design": {"channel": "GaN", "host": "Sm", "guest": "Y", "share": 0.4, "nitrogen": 0}, "what": "one periodic stack of amorphous Sm₀.₆Y₀.₄O₁.₅ and GaN(0001), with two interfaces", "formula": "Ga120Sm24Y16H18N120O69", "method": "Quenched from the melt with the learned potential PET-MAD, and partly relaxed in r²SCAN (our DFT code) with the channel's inner planes held. The barriers use this stack's line-up, HSE06 edges for the channel, and dielectric-dependent PBE0 edges for the vibrating glass. The channel is two mirrored halves, whose backs are capped with hydrogen and face each other across a gap.", "check_against_measurements": {"summary": "Barriers for holes were compared with 18 photoemission values from three groups, mostly of simple oxides on GaN. A change of insulator within one group's values was 0.63 eV off, against 1.03 eV for predicting no change, but among the metal oxides alone it was hardly better than predicting no change. Barriers for electrons failed the same check (1.6 eV off, no better than no change), and oxynitrides, the interface's own dipole and the other properties are unchecked.", "properties": {"barrier for holes": {"bar": "missed, with an error in a change of 0.63 eV, where 0.5 was allowed and predicting no change gives 1.03", "least_change_taken_as_resolved": "0.65 eV"}}, "failed": {"barrier for electrons": "an error in a change of 1.63 eV, against a bar of 0.50 and 1.60 for predicting no change"}}, "caveats": ["The learned potential treated Sm as Y. DFT has Sm with its 4f shell in the core, so the edges leave out any 4f levels.", "The hybrid's gaps of these glasses can miss those of real films by about 2 eV either way. Silica's is 9.9 eV against a measured 8.9 (Afanas'ev and Stesmans, 2000), and MgO's barriers on GaN are 2.3 eV for holes and 0.1 for electrons, against a measured 1.2 and 2.8 (Supardan and colleagues, 2019)."], "caution": "Some of these results are doubtful; see the notes after them.", "quench_ps": 13.8, "barriers_ev": {"electrons": 1.646, "holes": 0.352}, "r2scan_gap_at_one_k_point_ev": 1.871, "largest_force_left_ev_angstrom": 0.099, "structure_from_learned_potential": {"lattice_angstrom": [[9.567, 5.524, 0.0], [-9.567, 5.524, 0.0], [0.0, 0.0, 45.553]], "sites_fractional": [["Ga", 0.0067, 0.5046, 0.618], ["Ga", 0.1676, 0.8416, 0.6167], ["Ga", 0.0032, 0.002, 0.6162], ["Ga", 0.169, 0.3339, 0.6065], ["Ga", 0.3341, 0.6738, 0.6155], ["Ga", 0.3439, 0.1758, 0.6169], ["Ga", 0.506, 0.502, 0.6069], ["Ga", 0.6646, 0.8351, 0.6169], ["Ga", 0.4974, 0.0017, 0.6173], ["Ga", 0.6801, 0.3405, 0.6178], ["Ga", 0.8388, 0.6691, 0.6152], ["Ga", 0.8367, 0.1677, 0.6179], ["N", 0.1679, 0.6724, 0.602], ["N", 0.3358, 0.0075, 0.6018], ["N", 0.1728, 0.1688, 0.6014], ["N", 0.3373, 0.5033, 0.6012], ["N", 0.5016, 0.8366, 0.6015], ["N", 0.5103, 0.3376, 0.601], ["N", 0.6699, 0.6714, 0.6013], ["N", 0.8344, 0.0005, 0.6025], ["N", 0.6699, 0.1687, 0.6032], ["N", 0.842, 0.5042, 0.6015], ["N", 0.0015, 0.8372, 0.6009], ["N", 0.0023, 0.3353, 0.6017], ["Ga", 0.1657, 0.6675, 0.5595], ["Ga", 0.3337, 0.0, 0.5594], ["Ga", 0.1672, 0.1637, 0.558], ["Ga", 0.3341, 0.5026, 0.5568], ["Ga", 0.5009, 0.8348, 0.5591], ["Ga", 0.5015, 0.3309, 0.558], ["Ga", 0.6701, 0.6704, 0.558], ["Ga", 0.8335, 0.0003, 0.5597], ["Ga", 0.6666, 0.1664, 0.5601], ["Ga", 0.8343, 0.5002, 0.5592], ["Ga", 0.0009, 0.8338, 0.5588], ["Ga", 0.9968, 0.3335, 0.5582], ["N", 0.0, 0.5, 0.5449], ["N", 0.1667, 0.8333, 0.5449], ["N", 0.0, 0.0, 0.5449], ["N", 0.1667, 0.3333, 0.5449], ["N", 0.3333, 0.6667, 0.5449], ["N", 0.3333, 0.1667, 0.5449], ["N", 0.5, 0.5, 0.5449], ["N", 0.6667, 0.8333, 0.5449], ["N", 0.5, 0.0, 0.5449], ["N", 0.6667, 0.3333, 0.5449], ["N", 0.8333, 0.6667, 0.5449], ["N", 0.8333, 0.1667, 0.5449], ["Ga", 0.0, 0.5, 0.5019], ["Ga", 0.1667, 0.8333, 0.5019], ["Ga", 0.0, 0.0, 0.5019], ["Ga", 0.1667, 0.3333, 0.5019], ["Ga", 0.3333, 0.6667, 0.5019], ["Ga", 0.3333, 0.1667, 0.5019], ["Ga", 0.5, 0.5, 0.5019], ["Ga", 0.6667, 0.8333, 0.5019], ["Ga", 0.5, 0.0, 0.5019], ["Ga", 0.6667, 0.3333, 0.5019], ["Ga", 0.8333, 0.6667, 0.5019], ["Ga", 0.8333, 0.1667, 0.5019], ["N", 0.1667, 0.6667, 0.4879], ["N", 0.3333, 1.0, 0.4879], ["N", 0.1667, 0.1667, 0.4879], ["N", 0.3333, 0.5, 0.4879], ["N", 0.5, 0.8333, 0.4879], ["N", 0.5, 0.3333, 0.4879], ["N", 0.6667, 0.6667, 0.4879], ["N", 0.8333, 1.0, 0.4879], ["N", 0.6667, 0.1667, 0.4879], ["N", 0.8333, 0.5, 0.4879], ["N", 0.0, 0.8333, 0.4879], ["N", 1.0, 0.3333, 0.4879], ["Ga", 0.1667, 0.6667, 0.4449], ["Ga", 0.3333, 1.0, 0.4449], ["Ga", 0.1667, 0.1667, 0.4449], ["Ga", 0.3333, 0.5, 0.4449], ["Ga", 0.5, 0.8333, 0.4449], ["Ga", 0.5, 0.3333, 0.4449], ["Ga", 0.6667, 0.6667, 0.4449], ["Ga", 0.8333, 1.0, 0.4449], ["Ga", 0.6667, 0.1667, 0.4449], ["Ga", 0.8333, 0.5, 0.4449], ["Ga", 0.0, 0.8333, 0.4449], ["Ga", 1.0, 0.3333, 0.4449], ["N", 0.0, 0.5, 0.4308], ["N", 0.1667, 0.8333, 0.4308], ["N", 0.0, 0.0, 0.4308], ["N", 0.1667, 0.3333, 0.4308], ["N", 0.3333, 0.6667, 0.4308], ["N", 0.3333, 0.1667, 0.4308], ["N", 0.5, 0.5, 0.4308], ["N", 0.6667, 0.8333, 0.4308], ["N", 0.5, 0.0, 0.4308], ["N", 0.6667, 0.3333, 0.4308], ["N", 0.8333, 0.6667, 0.4308], ["N", 0.8333, 0.1667, 0.4308], ["Ga", 0.0, 0.5, 0.3879], ["Ga", 0.1667, 0.8333, 0.3879], ["Ga", 0.0, 0.0, 0.3879], ["Ga", 0.1667, 0.3333, 0.3879], ["Ga", 0.3333, 0.6667, 0.3879], ["Ga", 0.3333, 0.1667, 0.3879], ["Ga", 0.5, 0.5, 0.3879], ["Ga", 0.6667, 0.8333, 0.3879], ["Ga", 0.5, 0.0, 0.3879], ["Ga", 0.6667, 0.3333, 0.3879], ["Ga", 0.8333, 0.6667, 0.3879], ["Ga", 0.8333, 0.1667, 0.3879], ["N", 0.1667, 0.6667, 0.3738], ["N", 0.3333, 1.0, 0.3738], ["N", 0.1667, 0.1667, 0.3738], ["N", 0.3333, 0.5, 0.3738], ["N", 0.5, 0.8333, 0.3738], ["N", 0.5, 0.3333, 0.3738], ["N", 0.6667, 0.6667, 0.3738], ["N", 0.8333, 1.0, 0.3738], ["N", 0.6667, 0.1667, 0.3738], ["N", 0.8333, 0.5, 0.3738], ["N", 0.0, 0.8333, 0.3738], ["N", 1.0, 0.3333, 0.3738], ["H", 0.3333, 1.0, 0.3514], ["H", 0.1667, 0.1667, 0.3514], ["H", 0.3333, 0.5, 0.3514], ["H", 0.5, 0.8333, 0.3514], ["H", 0.6667, 0.6667, 0.3514], ["H", 0.6667, 0.1667, 0.3514], ["H", 0.8333, 0.5, 0.3514], ["H", 0.0, 0.8333, 0.3514], ["H", 1.0, 0.3333, 0.3514], ["Ga", 0.0062, 0.5017, 1.0], ["Ga", 0.1659, 0.8349, 0.9984], ["Ga", 0.0007, 0.005, 0.9985], ["Ga", 0.1699, 0.3343, 0.0095], ["Ga", 0.3335, 0.6672, 0.9991], ["Ga", 0.3377, 0.167, 0.9991], ["Ga", 0.5025, 0.4974, 0.9995], ["Ga", 0.6604, 0.8314, 0.999], ["Ga", 0.4974, 0.9995, 0.9996], ["Ga", 0.6716, 0.3358, 0.9974], ["Ga", 0.8341, 0.6773, 0.9972], ["Ga", 0.831, 0.1656, 0.0005], ["N", 0.1686, 0.6694, 0.0139], ["N", 0.3316, 0.9998, 0.0141], ["N", 0.1695, 0.1665, 0.0144], ["N", 0.337, 0.5021, 0.0146], ["N", 0.4977, 0.8333, 0.0143], ["N", 0.5044, 0.3326, 0.0136], ["N", 0.6656, 0.667, 0.0135], ["N", 0.8314, 0.9984, 0.0134], ["N", 0.6656, 0.1687, 0.0137], ["N", 0.8369, 0.5059, 0.0117], ["N", 0.001, 0.8386, 0.0132], ["N", 0.0008, 0.3325, 0.0151], ["Ga", 0.1674, 0.6679, 0.0566], ["Ga", 0.333, 0.9994, 0.0566], ["Ga", 0.167, 0.1637, 0.0579], ["Ga", 0.3366, 0.5031, 0.058], ["Ga", 0.5003, 0.8338, 0.0567], ["Ga", 0.501, 0.333, 0.0564], ["Ga", 0.6675, 0.6672, 0.0564], ["Ga", 0.8329, 0.9991, 0.0564], ["Ga", 0.6657, 0.1671, 0.0565], ["Ga", 0.8331, 0.5011, 0.0556], ["Ga", 0.0001, 0.8334, 0.0561], ["Ga", 0.9979, 0.3333, 0.0583], ["N", 0.0, 0.5, 0.0711], ["N", 0.1667, 0.8333, 0.0711], ["N", 0.0, 0.0, 0.0711], ["N", 0.1667, 0.3333, 0.0711], ["N", 0.3333, 0.6667, 0.0711], ["N", 0.3333, 0.1667, 0.0711], ["N", 0.5, 0.5, 0.0711], ["N", 0.6667, 0.8333, 0.0711], ["N", 0.5, 0.0, 0.0711], ["N", 0.6667, 0.3333, 0.0711], ["N", 0.8333, 0.6667, 0.0711], ["N", 0.8333, 0.1667, 0.0711], ["Ga", 0.0, 0.5, 0.114], ["Ga", 0.1667, 0.8333, 0.114], ["Ga", 0.0, 0.0, 0.114], ["Ga", 0.1667, 0.3333, 0.114], ["Ga", 0.3333, 0.6667, 0.114], ["Ga", 0.3333, 0.1667, 0.114], ["Ga", 0.5, 0.5, 0.114], ["Ga", 0.6667, 0.8333, 0.114], ["Ga", 0.5, 0.0, 0.114], ["Ga", 0.6667, 0.3333, 0.114], ["Ga", 0.8333, 0.6667, 0.114], ["Ga", 0.8333, 0.1667, 0.114], ["N", 0.1667, 0.6667, 0.1281], ["N", 0.3333, 1.0, 0.1281], ["N", 0.1667, 0.1667, 0.1281], ["N", 0.3333, 0.5, 0.1281], ["N", 0.5, 0.8333, 0.1281], ["N", 0.5, 0.3333, 0.1281], ["N", 0.6667, 0.6667, 0.1281], ["N", 0.8333, 1.0, 0.1281], ["N", 0.6667, 0.1667, 0.1281], ["N", 0.8333, 0.5, 0.1281], ["N", 0.0, 0.8333, 0.1281], ["N", 1.0, 0.3333, 0.1281], ["Ga", 0.1667, 0.6667, 0.171], ["Ga", 0.3333, 1.0, 0.171], ["Ga", 0.1667, 0.1667, 0.171], ["Ga", 0.3333, 0.5, 0.171], ["Ga", 0.5, 0.8333, 0.171], ["Ga", 0.5, 0.3333, 0.171], ["Ga", 0.6667, 0.6667, 0.171], ["Ga", 0.8333, 1.0, 0.171], ["Ga", 0.6667, 0.1667, 0.171], ["Ga", 0.8333, 0.5, 0.171], ["Ga", 0.0, 0.8333, 0.171], ["Ga", 1.0, 0.3333, 0.171], ["N", 0.0, 0.5, 0.1851], ["N", 0.1667, 0.8333, 0.1851], ["N", 0.0, 0.0, 0.1851], ["N", 0.1667, 0.3333, 0.1851], ["N", 0.3333, 0.6667, 0.1851], ["N", 0.3333, 0.1667, 0.1851], ["N", 0.5, 0.5, 0.1851], ["N", 0.6667, 0.8333, 0.1851], ["N", 0.5, 0.0, 0.1851], ["N", 0.6667, 0.3333, 0.1851], ["N", 0.8333, 0.6667, 0.1851], ["N", 0.8333, 0.1667, 0.1851], ["Ga", 0.0, 0.5, 0.2281], ["Ga", 0.1667, 0.8333, 0.2281], ["Ga", 0.0, 0.0, 0.2281], ["Ga", 0.1667, 0.3333, 0.2281], ["Ga", 0.3333, 0.6667, 0.2281], ["Ga", 0.3333, 0.1667, 0.2281], ["Ga", 0.5, 0.5, 0.2281], ["Ga", 0.6667, 0.8333, 0.2281], ["Ga", 0.5, 0.0, 0.2281], ["Ga", 0.6667, 0.3333, 0.2281], ["Ga", 0.8333, 0.6667, 0.2281], ["Ga", 0.8333, 0.1667, 0.2281], ["N", 0.1667, 0.6667, 0.2421], ["N", 0.3333, 1.0, 0.2421], ["N", 0.1667, 0.1667, 0.2421], ["N", 0.3333, 0.5, 0.2421], ["N", 0.5, 0.8333, 0.2421], ["N", 0.5, 0.3333, 0.2421], ["N", 0.6667, 0.6667, 0.2421], ["N", 0.8333, 1.0, 0.2421], ["N", 0.6667, 0.1667, 0.2421], ["N", 0.8333, 0.5, 0.2421], ["N", 0.0, 0.8333, 0.2421], ["N", 1.0, 0.3333, 0.2421], ["H", 0.3333, 1.0, 0.2645], ["H", 0.1667, 0.1667, 0.2645], ["H", 0.3333, 0.5, 0.2645], ["H", 0.5, 0.8333, 0.2645], ["H", 0.6667, 0.6667, 0.2645], ["H", 0.6667, 0.1667, 0.2645], ["H", 0.8333, 0.5, 0.2645], ["H", 0.0, 0.8333, 0.2645], ["H", 1.0, 0.3333, 0.2645], ["O", 0.2485, 0.9356, 0.7157], ["Y", 0.0309, 0.7793, 0.87], ["O", 0.5488, 0.5257, 0.7045], ["Sm", 0.4543, 0.6404, 0.6874], ["O", 0.4746, 0.8202, 0.7094], ["Sm", 0.2764, 0.7964, 0.6853], ["O", 0.9731, 0.4304, 0.9036], ["O", 0.7428, 0.4354, 0.7201], ["O", 0.8363, 0.1796, 0.9609], ["O", 0.9856, 0.9397, 0.8946], ["O", 0.1163, 0.1796, 0.7071], ["O", 0.8908, 0.7411, 0.7141], ["Y", 0.6708, 0.1248, 0.8108], ["O", 0.5127, 0.4947, 0.8364], ["O", 0.2564, 0.9784, 0.7771], ["O", 0.8594, 0.2177, 0.8432], ["Y", 0.3349, 0.3389, 0.8675], ["Y", 0.4261, 0.0691, 0.7467], ["O", 0.6856, 0.345, 0.9554], ["O", 0.9841, 0.0539, 0.8259], ["O", 0.6426, 0.8186, 0.9587], ["Y", 0.1343, 0.5312, 0.7486], ["O", 0.9924, 0.945, 0.7688], ["O", 0.022, 0.0138, 0.6559], ["O", 0.8582, 0.6575, 0.7758], ["Y", 0.6788, 0.6334, 0.8678], ["O", 0.497, 0.9604, 0.9004], ["O", 0.7353, 0.3795, 0.8264], ["Sm", 0.9634, 0.1157, 0.8722], ["O", 0.6458, 0.7868, 0.8337], ["O", 0.2164, 0.8785, 0.899], ["O", 0.4781, 0.9834, 0.6569], ["O", 0.3693, 0.2252, 0.6558], ["Y", 0.0666, 0.8069, 0.749], ["Sm", 0.8262, 0.8355, 0.8041], ["Y", 0.6965, 0.5988, 0.7442], ["O", 0.3334, 0.6528, 0.9592], ["O", 0.6162, 0.2501, 0.8957], ["Y", 0.3066, 0.8409, 0.8086], ["O", 0.6525, 0.8207, 0.6576], ["Sm", 0.6597, 0.0236, 0.6824], ["Y", 0.3277, 0.8174, 0.9326], ["O", 0.3178, 0.5476, 0.7671], ["O", 0.654, 0.7741, 0.8975], ["O", 0.8332, 0.0964, 0.9084], ["O", 0.0175, 0.4885, 0.6576], ["Y", 0.6171, 0.9037, 0.749], ["O", 0.5, 0.994, 0.8389], ["Sm", 0.8774, 0.541, 0.9377], ["Y", 0.1755, 0.5243, 0.8692], ["Sm", 0.458, 0.6124, 0.8047], ["O", 0.4882, 0.9368, 0.7784], ["O", 0.1375, 0.3055, 0.8933], ["Y", 0.5176, 0.8263, 0.8673], ["O", 0.8009, 0.099, 0.7743], ["O", 0.8353, 0.6755, 0.6547], ["O", 0.5076, 0.4485, 0.771], ["Sm", 0.0176, 0.3124, 0.9342], ["O", 0.0328, 0.5835, 0.8502], ["O", 0.1309, 0.6893, 0.7794], ["O", 0.3218, 0.1767, 0.8985], ["O", 0.9653, 0.3155, 0.7242], ["Sm", 0.8111, 0.3778, 0.8709], ["O", 0.5983, 0.2248, 0.7776], ["O", 0.6214, 0.1131, 0.7213], ["O", 0.3468, 0.69, 0.8346], ["O", 0.3252, 0.6558, 0.6546], ["Sm", 0.8479, 0.8513, 0.6802], ["O", 0.7854, 0.9609, 0.7137], ["Sm", 0.9702, 0.1005, 0.7437], ["O", 0.6473, 0.7466, 0.7706], ["O", 0.8405, 0.7001, 0.9564], ["Sm", 0.2126, 0.0713, 0.6854], ["Sm", 0.3911, 0.0543, 0.8724], ["O", 0.1691, 0.8639, 0.6563], ["Sm", 0.8243, 0.8985, 0.9312], ["O", 0.3877, 0.2199, 0.7207], ["Sm", 0.4961, 0.3224, 0.93], ["Sm", 0.1691, 0.0124, 0.9308], ["Sm", 0.1737, 0.0688, 0.8063], ["Sm", 0.0578, 0.3282, 0.6838], ["O", 0.3633, 0.2018, 0.8342], ["O", 0.1666, 0.8394, 0.958], ["O", 0.0182, 0.4873, 0.9602], ["Y", 0.0249, 0.2751, 0.8076], ["O", 0.9551, 0.4024, 0.7816], ["O", 0.1525, 0.2364, 0.7738], ["O", 0.013, 0.0344, 0.9581], ["O", 0.3351, 0.1675, 0.9591], ["Y", 0.3212, 0.3689, 0.7414], ["Sm", 0.9004, 0.5644, 0.6857], ["Sm", 0.5424, 0.3494, 0.8082], ["O", 0.7042, 0.3693, 0.6569], ["O", 0.8542, 0.1682, 0.6578], ["Sm", 0.4881, 0.6333, 0.9314], ["O", 0.4988, 0.4787, 0.8981], ["O", 0.1923, 0.9136, 0.8374], ["Y", 0.7803, 0.2906, 0.7471], ["O", 0.4892, 0.9933, 0.9595], ["O", 0.4913, 0.4785, 0.9597], ["O", 0.3479, 0.6642, 0.8977], ["O", 0.8655, 0.7127, 0.8356], ["Sm", 0.9329, 0.567, 0.8078], ["O", 0.0933, 0.6469, 0.7142], ["Sm", 0.5526, 0.3397, 0.6897], ["O", 0.2002, 0.3872, 0.8362], ["O", 0.2557, 0.4792, 0.7073], ["O", 0.8303, 0.5831, 0.892], ["Sm", 0.6583, 0.1218, 0.9299]]}, "structure_after_r2scan": {"lattice_angstrom": [[9.567, 5.524, 0.0], [-9.567, 5.524, 0.0], [0.0, 0.0, 45.553]], "sites_fractional": [["Ga", 0.0067, 0.504, 0.618], ["Ga", 0.1615, 0.8351, 0.6171], ["Ga", 0.0021, 0.0012, 0.6151], ["Ga", 0.1678, 0.3326, 0.6066], ["Ga", 0.3338, 0.6679, 0.6147], ["Ga", 0.3408, 0.1719, 0.6169], ["Ga", 0.5039, 0.4991, 0.6073], ["Ga", 0.6614, 0.8315, 0.6158], ["Ga", 0.4888, 0.9942, 0.6166], ["Ga", 0.6768, 0.3357, 0.618], ["Ga", 0.8329, 0.6654, 0.6148], ["Ga", 0.8319, 0.1628, 0.617], ["N", 0.1681, 0.6702, 0.6018], ["N", 0.3283, 0.0021, 0.6017], ["N", 0.1721, 0.168, 0.601], ["N", 0.336, 0.4993, 0.5998], ["N", 0.4985, 0.833, 0.6009], ["N", 0.5082, 0.3345, 0.6014], ["N", 0.6663, 0.6684, 0.6004], ["N", 0.8321, 0.9974, 0.6018], ["N", 0.6639, 0.1629, 0.603], ["N", 0.8396, 0.5011, 0.6018], ["N", 0.9972, 0.8334, 0.6008], ["N", 0.9999, 0.333, 0.602], ["Ga", 0.1658, 0.6675, 0.5595], ["Ga", 0.3323, 0.9991, 0.5594], ["Ga", 0.1674, 0.164, 0.558], ["Ga", 0.334, 0.502, 0.5566], ["Ga", 0.5004, 0.8343, 0.5588], ["Ga", 0.5014, 0.3308, 0.5583], ["Ga", 0.6693, 0.6697, 0.5577], ["Ga", 0.833, 0.9998, 0.5593], ["Ga", 0.6656, 0.1656, 0.5601], ["Ga", 0.8342, 0.5, 0.5595], ["Ga", 0.0003, 0.8331, 0.5589], ["Ga", 0.9968, 0.3335, 0.5585], ["N", 0.0, 0.5, 0.5449], ["N", 0.1667, 0.8333, 0.5449], ["N", 0.0, 0.0, 0.5449], ["N", 0.1667, 0.3333, 0.5449], ["N", 0.3333, 0.6667, 0.5449], ["N", 0.3333, 0.1667, 0.5449], ["N", 0.5, 0.5, 0.5449], ["N", 0.6667, 0.8333, 0.5449], ["N", 0.5, 0.0, 0.5449], ["N", 0.6667, 0.3333, 0.5449], ["N", 0.8333, 0.6667, 0.5449], ["N", 0.8333, 0.1667, 0.5449], ["Ga", 0.0, 0.5, 0.5019], ["Ga", 0.1667, 0.8333, 0.5019], ["Ga", 0.0, 0.0, 0.5019], ["Ga", 0.1667, 0.3333, 0.5019], ["Ga", 0.3333, 0.6667, 0.5019], ["Ga", 0.3333, 0.1667, 0.5019], ["Ga", 0.5, 0.5, 0.5019], ["Ga", 0.6667, 0.8333, 0.5019], ["Ga", 0.5, 0.0, 0.5019], ["Ga", 0.6667, 0.3333, 0.5019], ["Ga", 0.8333, 0.6667, 0.5019], ["Ga", 0.8333, 0.1667, 0.5019], ["N", 0.1667, 0.6667, 0.4879], ["N", 0.3333, 1.0, 0.4879], ["N", 0.1667, 0.1667, 0.4879], ["N", 0.3333, 0.5, 0.4879], ["N", 0.5, 0.8333, 0.4879], ["N", 0.5, 0.3333, 0.4879], ["N", 0.6667, 0.6667, 0.4879], ["N", 0.8333, 1.0, 0.4879], ["N", 0.6667, 0.1667, 0.4879], ["N", 0.8333, 0.5, 0.4879], ["N", 0.0, 0.8333, 0.4879], ["N", 1.0, 0.3333, 0.4879], ["Ga", 0.1667, 0.6667, 0.4449], ["Ga", 0.3333, 1.0, 0.4449], ["Ga", 0.1667, 0.1667, 0.4449], ["Ga", 0.3333, 0.5, 0.4449], ["Ga", 0.5, 0.8333, 0.4449], ["Ga", 0.5, 0.3333, 0.4449], ["Ga", 0.6667, 0.6667, 0.4449], ["Ga", 0.8333, 1.0, 0.4449], ["Ga", 0.6667, 0.1667, 0.4449], ["Ga", 0.8333, 0.5, 0.4449], ["Ga", 0.0, 0.8333, 0.4449], ["Ga", 1.0, 0.3333, 0.4449], ["N", 0.0, 0.5, 0.4308], ["N", 0.1667, 0.8333, 0.4308], ["N", 0.0, 0.0, 0.4308], ["N", 0.1667, 0.3333, 0.4308], ["N", 0.3333, 0.6667, 0.4308], ["N", 0.3333, 0.1667, 0.4308], ["N", 0.5, 0.5, 0.4308], ["N", 0.6667, 0.8333, 0.4308], ["N", 0.5, 0.0, 0.4308], ["N", 0.6667, 0.3333, 0.4308], ["N", 0.8333, 0.6667, 0.4308], ["N", 0.8333, 0.1667, 0.4308], ["Ga", 0.0, 0.5, 0.3879], ["Ga", 0.1667, 0.8333, 0.3879], ["Ga", 0.0, 0.0, 0.3879], ["Ga", 0.1667, 0.3333, 0.3879], ["Ga", 0.3333, 0.6667, 0.3879], ["Ga", 0.3333, 0.1667, 0.3879], ["Ga", 0.5, 0.5, 0.3879], ["Ga", 0.6667, 0.8333, 0.3879], ["Ga", 0.5, 0.0, 0.3879], ["Ga", 0.6667, 0.3333, 0.3879], ["Ga", 0.8333, 0.6667, 0.3879], ["Ga", 0.8333, 0.1667, 0.3879], ["N", 0.1667, 0.6667, 0.3738], ["N", 0.3333, 1.0, 0.3738], ["N", 0.1667, 0.1667, 0.3738], ["N", 0.3333, 0.5, 0.3738], ["N", 0.5, 0.8333, 0.3738], ["N", 0.5, 0.3333, 0.3738], ["N", 0.6667, 0.6667, 0.3738], ["N", 0.8333, 1.0, 0.3738], ["N", 0.6667, 0.1667, 0.3738], ["N", 0.8333, 0.5, 0.3738], ["N", 0.0, 0.8333, 0.3738], ["N", 1.0, 0.3333, 0.3738], ["H", 0.3333, 1.0, 0.3514], ["H", 0.1667, 0.1667, 0.3514], ["H", 0.3333, 0.5, 0.3514], ["H", 0.5, 0.8333, 0.3514], ["H", 0.6667, 0.6667, 0.3514], ["H", 0.6667, 0.1667, 0.3514], ["H", 0.8333, 0.5, 0.3514], ["H", 0.0, 0.8333, 0.3514], ["H", 1.0, 0.3333, 0.3514], ["Ga", 0.0041, 0.4987, 0.0011], ["Ga", 0.1619, 0.8299, 0.9996], ["Ga", 0.9979, 0.0038, 0.9994], ["Ga", 0.168, 0.3331, 0.0099], ["Ga", 0.3302, 0.6641, 0.0005], ["Ga", 0.3336, 0.1638, 0.0005], ["Ga", 0.4999, 0.4942, 0.0009], ["Ga", 0.6564, 0.8286, 1.0], ["Ga", 0.4911, 0.9945, 0.0003], ["Ga", 0.6689, 0.3323, 0.9985], ["Ga", 0.8313, 0.6758, 0.9984], ["Ga", 0.8262, 0.1598, 0.0017], ["N", 0.1657, 0.666, 0.0151], ["N", 0.3269, 0.9959, 0.0149], ["N", 0.1667, 0.1653, 0.0152], ["N", 0.3352, 0.4998, 0.0155], ["N", 0.4944, 0.8309, 0.0151], ["N", 0.5021, 0.3291, 0.0145], ["N", 0.6627, 0.6647, 0.0143], ["N", 0.8279, 0.9937, 0.0145], ["N", 0.661, 0.1642, 0.0142], ["N", 0.8346, 0.5041, 0.0123], ["N", 0.9987, 0.8373, 0.0138], ["N", 0.9972, 0.328, 0.0157], ["Ga", 0.167, 0.6675, 0.0571], ["Ga", 0.3324, 0.9987, 0.0569], ["Ga", 0.1667, 0.1637, 0.0581], ["Ga", 0.3362, 0.5028, 0.0582], ["Ga", 0.4999, 0.8337, 0.0571], ["Ga", 0.5008, 0.3325, 0.0568], ["Ga", 0.6671, 0.6671, 0.0566], ["Ga", 0.8325, 0.9983, 0.0568], ["Ga", 0.6648, 0.1664, 0.0567], ["Ga", 0.8328, 0.5011, 0.0558], ["Ga", 0.9998, 0.8334, 0.0563], ["Ga", 0.9975, 0.3328, 0.0584], ["N", 0.0, 0.5, 0.0711], ["N", 0.1667, 0.8333, 0.0711], ["N", 0.0, 0.0, 0.0711], ["N", 0.1667, 0.3333, 0.0711], ["N", 0.3333, 0.6667, 0.0711], ["N", 0.3333, 0.1667, 0.0711], ["N", 0.5, 0.5, 0.0711], ["N", 0.6667, 0.8333, 0.0711], ["N", 0.5, 0.0, 0.0711], ["N", 0.6667, 0.3333, 0.0711], ["N", 0.8333, 0.6667, 0.0711], ["N", 0.8333, 0.1667, 0.0711], ["Ga", 0.0, 0.5, 0.114], ["Ga", 0.1667, 0.8333, 0.114], ["Ga", 0.0, 0.0, 0.114], ["Ga", 0.1667, 0.3333, 0.114], ["Ga", 0.3333, 0.6667, 0.114], ["Ga", 0.3333, 0.1667, 0.114], ["Ga", 0.5, 0.5, 0.114], ["Ga", 0.6667, 0.8333, 0.114], ["Ga", 0.5, 0.0, 0.114], ["Ga", 0.6667, 0.3333, 0.114], ["Ga", 0.8333, 0.6667, 0.114], ["Ga", 0.8333, 0.1667, 0.114], ["N", 0.1667, 0.6667, 0.1281], ["N", 0.3333, 1.0, 0.1281], ["N", 0.1667, 0.1667, 0.1281], ["N", 0.3333, 0.5, 0.1281], ["N", 0.5, 0.8333, 0.1281], ["N", 0.5, 0.3333, 0.1281], ["N", 0.6667, 0.6667, 0.1281], ["N", 0.8333, 1.0, 0.1281], ["N", 0.6667, 0.1667, 0.1281], ["N", 0.8333, 0.5, 0.1281], ["N", 0.0, 0.8333, 0.1281], ["N", 1.0, 0.3333, 0.1281], ["Ga", 0.1667, 0.6667, 0.171], ["Ga", 0.3333, 1.0, 0.171], ["Ga", 0.1667, 0.1667, 0.171], ["Ga", 0.3333, 0.5, 0.171], ["Ga", 0.5, 0.8333, 0.171], ["Ga", 0.5, 0.3333, 0.171], ["Ga", 0.6667, 0.6667, 0.171], ["Ga", 0.8333, 1.0, 0.171], ["Ga", 0.6667, 0.1667, 0.171], ["Ga", 0.8333, 0.5, 0.171], ["Ga", 0.0, 0.8333, 0.171], ["Ga", 1.0, 0.3333, 0.171], ["N", 0.0, 0.5, 0.1851], ["N", 0.1667, 0.8333, 0.1851], ["N", 0.0, 0.0, 0.1851], ["N", 0.1667, 0.3333, 0.1851], ["N", 0.3333, 0.6667, 0.1851], ["N", 0.3333, 0.1667, 0.1851], ["N", 0.5, 0.5, 0.1851], ["N", 0.6667, 0.8333, 0.1851], ["N", 0.5, 0.0, 0.1851], ["N", 0.6667, 0.3333, 0.1851], ["N", 0.8333, 0.6667, 0.1851], ["N", 0.8333, 0.1667, 0.1851], ["Ga", 0.0, 0.5, 0.2281], ["Ga", 0.1667, 0.8333, 0.2281], ["Ga", 0.0, 0.0, 0.2281], ["Ga", 0.1667, 0.3333, 0.2281], ["Ga", 0.3333, 0.6667, 0.2281], ["Ga", 0.3333, 0.1667, 0.2281], ["Ga", 0.5, 0.5, 0.2281], ["Ga", 0.6667, 0.8333, 0.2281], ["Ga", 0.5, 0.0, 0.2281], ["Ga", 0.6667, 0.3333, 0.2281], ["Ga", 0.8333, 0.6667, 0.2281], ["Ga", 0.8333, 0.1667, 0.2281], ["N", 0.1667, 0.6667, 0.2421], ["N", 0.3333, 1.0, 0.2421], ["N", 0.1667, 0.1667, 0.2421], ["N", 0.3333, 0.5, 0.2421], ["N", 0.5, 0.8333, 0.2421], ["N", 0.5, 0.3333, 0.2421], ["N", 0.6667, 0.6667, 0.2421], ["N", 0.8333, 1.0, 0.2421], ["N", 0.6667, 0.1667, 0.2421], ["N", 0.8333, 0.5, 0.2421], ["N", 0.0, 0.8333, 0.2421], ["N", 1.0, 0.3333, 0.2421], ["H", 0.3333, 1.0, 0.2645], ["H", 0.1667, 0.1667, 0.2645], ["H", 0.3333, 0.5, 0.2645], ["H", 0.5, 0.8333, 0.2645], ["H", 0.6667, 0.6667, 0.2645], ["H", 0.6667, 0.1667, 0.2645], ["H", 0.8333, 0.5, 0.2645], ["H", 0.0, 0.8333, 0.2645], ["H", 1.0, 0.3333, 0.2645], ["O", 0.2322, 0.9007, 0.7157], ["Y", 0.0139, 0.7557, 0.8701], ["O", 0.5187, 0.4824, 0.7077], ["Sm", 0.4604, 0.6275, 0.687], ["O", 0.4618, 0.8072, 0.7093], ["Sm", 0.2429, 0.7441, 0.6843], ["O", 0.9685, 0.4173, 0.9049], ["O", 0.7374, 0.4242, 0.7228], ["O", 0.8234, 0.1558, 0.9626], ["O", 0.9731, 0.9197, 0.8943], ["O", 0.1132, 0.1706, 0.7066], ["O", 0.8734, 0.7292, 0.7139], ["Y", 0.6552, 0.0973, 0.8106], ["O", 0.4979, 0.4717, 0.8375], ["O", 0.241, 0.9451, 0.7772], ["O", 0.8425, 0.1913, 0.8424], ["Y", 0.3246, 0.3206, 0.8685], ["Y", 0.4063, 0.0311, 0.7463], ["O", 0.6851, 0.3378, 0.9571], ["O", 0.9661, 0.0319, 0.8241], ["O", 0.6283, 0.8139, 0.9602], ["Y", 0.115, 0.5039, 0.7486], ["O", 0.9849, 0.9251, 0.7677], ["O", 0.0242, 0.0228, 0.6544], ["O", 0.8426, 0.6402, 0.776], ["Y", 0.664, 0.6159, 0.8683], ["O", 0.4801, 0.9326, 0.9015], ["O", 0.7178, 0.3444, 0.8259], ["Sm", 0.9646, 0.1064, 0.8716], ["O", 0.6283, 0.7658, 0.8342], ["O", 0.1942, 0.8491, 0.9001], ["O", 0.4492, 0.9579, 0.6553], ["O", 0.3664, 0.2088, 0.6561], ["Y", 0.0514, 0.7805, 0.7488], ["Sm", 0.8127, 0.8144, 0.8038], ["Y", 0.6826, 0.5779, 0.744], ["O", 0.3196, 0.6389, 0.9612], ["O", 0.5965, 0.2248, 0.8965], ["Y", 0.2887, 0.8119, 0.8088], ["O", 0.6435, 0.8144, 0.6561], ["Sm", 0.6414, 0.0136, 0.6808], ["Y", 0.3094, 0.7952, 0.9331], ["O", 0.2962, 0.5205, 0.767], ["O", 0.6408, 0.7605, 0.8974], ["O", 0.83, 0.0907, 0.9084], ["O", 0.0272, 0.5013, 0.6577], ["Y", 0.6023, 0.877, 0.749], ["O", 0.4844, 0.9654, 0.8385], ["Sm", 0.8788, 0.54, 0.9388], ["Y", 0.1592, 0.5015, 0.8707], ["Sm", 0.444, 0.5908, 0.8042], ["O", 0.4711, 0.9031, 0.7785], ["O", 0.1395, 0.2953, 0.8964], ["Y", 0.4981, 0.8016, 0.8674], ["O", 0.7793, 0.0732, 0.7731], ["O", 0.8035, 0.6595, 0.6538], ["O", 0.4935, 0.4318, 0.771], ["Sm", 0.0157, 0.2951, 0.9368], ["O", 0.0169, 0.5613, 0.8518], ["O", 0.1153, 0.6615, 0.7795], ["O", 0.3078, 0.1584, 0.8996], ["O", 0.9489, 0.2935, 0.7229], ["Sm", 0.7962, 0.3518, 0.872], ["O", 0.5806, 0.1907, 0.7767], ["O", 0.5975, 0.1255, 0.7162], ["O", 0.3244, 0.6599, 0.836], ["O", 0.3211, 0.6217, 0.6526], ["Sm", 0.8455, 0.8525, 0.6787], ["O", 0.7639, 0.9456, 0.7129], ["Sm", 0.9586, 0.0825, 0.743], ["O", 0.6306, 0.7233, 0.7693], ["O", 0.8337, 0.7011, 0.958], ["Sm", 0.2049, 0.0482, 0.6855], ["Sm", 0.3722, 0.0288, 0.8724], ["O", 0.1356, 0.831, 0.6567], ["Sm", 0.8137, 0.8907, 0.9319], ["O", 0.3626, 0.1852, 0.7241], ["Sm", 0.4895, 0.3084, 0.9309], ["Sm", 0.1552, 0.9949, 0.932], ["Sm", 0.1626, 0.0513, 0.8051], ["Sm", 0.0531, 0.3153, 0.6818], ["O", 0.3473, 0.1786, 0.8362], ["O", 0.1484, 0.8146, 0.9596], ["O", 0.0149, 0.4754, 0.9621], ["Y", 0.0087, 0.251, 0.8072], ["O", 0.9372, 0.3733, 0.781], ["O", 0.1423, 0.2213, 0.7739], ["O", 0.0087, 0.0392, 0.9595], ["O", 0.3231, 0.1563, 0.961], ["Y", 0.3127, 0.3539, 0.7398], ["Sm", 0.8808, 0.5508, 0.6848], ["Sm", 0.5245, 0.3213, 0.8077], ["O", 0.7012, 0.3514, 0.6572], ["O", 0.8445, 0.1588, 0.6566], ["Sm", 0.476, 0.62, 0.9321], ["O", 0.4873, 0.4638, 0.8985], ["O", 0.1753, 0.8862, 0.8376], ["Y", 0.7652, 0.2681, 0.7471], ["O", 0.4657, 0.9769, 0.9607], ["O", 0.4851, 0.4676, 0.9617], ["O", 0.3277, 0.6435, 0.8988], ["O", 0.8457, 0.6854, 0.8366], ["Sm", 0.9164, 0.5414, 0.8082], ["O", 0.0654, 0.6196, 0.7164], ["Sm", 0.5437, 0.2959, 0.6933], ["O", 0.1677, 0.3439, 0.8395], ["O", 0.2461, 0.4786, 0.7073], ["O", 0.8122, 0.5633, 0.8929], ["Sm", 0.6445, 0.1013, 0.9309]]}, "definitions": "The barrier for holes is the channel's valence edge less the insulator's, and that for electrons is the insulator's conduction edge less the channel's. By our own rule, the glass's valence edge passes over one filled level for every 20 anions, which in oxides usually puts it 0.2 to 0.7 eV under the highest, and with nitrogen can put it further. Its conduction edge passes over up to as many empty levels that are spread over fewer than ten atoms.", "notes_on_the_results": {"known_limit": "Against 12 measured cases on GaN and SiC, ten of this method's conduction edges were within about 0.8 eV, as often high as low. MgO's was about 3 eV too low, and that of an oxide of Al and Ti 1.5 eV too high. So a change in the barrier for electrons between insulators was no better than predicting none. Where our DFT code holds a lanthanide's 4f shell in the core, it uses pslibrary's PAW files with an added f projector. That projector was set by agreement with VASP, so a repeat in VASP isn't wholly independent. "}, "run_times": ["r²SCAN and HSE06 on the channel's crystal in our DFT code (4 atoms): 11 s on 16 vCPUs (Intel Xeon).", "melt, quench and vibrations of the glass with PET-MAD, 6 runs (100 atoms): 1,349 to 2,291 s each on 4 vCPUs (AMD EPYC).", "r²SCAN relaxation of the glass in our DFT code, 6 runs (100 atoms): 119 to 836 s each on 16 vCPUs (AMD EPYC, Intel Xeon).", "levels of the glass in our DFT code, once with HSE06 and twice with dielectric-dependent PBE0, 6 runs (100 atoms): 245 to 994 s each on 16 vCPUs (AMD EPYC, Intel Xeon).", "melt and quench of the insulator on the channel with PET-MAD, 10 runs (277 atoms): 1,003 to 1,555 s each on 16 vCPUs (AMD EPYC).", "r²SCAN relaxation of the stack in our DFT code, 10 runs (367 atoms): 505 to 1,179 s each on 16 vCPUs (AMD EPYC, Intel Xeon)."]}